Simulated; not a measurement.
{"formula": "BaMnPF", "space_group": "P4/nmm", "property": "surface energy and band edges", "of": {"face": "(1 0 2)", "termination": "MnF, with Ba at 0.52 Å beneath it as cut"}, "method": {"name": "r²SCAN on a slab, with HSE06 for the band edges that are marked so", "program": "dft", "known_error": "Magnets with a gap are untested, and on ten faces of other crystals ionisation energies were on average 0.8 eV too low in r²SCAN and 0.4 eV off in HSE06, and up to 1.7 and 1.1 too low."}, "notes": ["The slab was started in the crystal's magnetic order, and no other was tried at the face.", "The moments are sizes, for each element's outermost atoms, however deep those lie. Each is within a sphere whose radius is about 0.4 of its atom's shortest bond, so a change in that bond at the face changes the value by that alone.", "The cut breaks 7.6 Ba–P (3.47 Å), 3.8 Ba–F (2.62 Å) and 3.8 Mn–P (2.48 Å) bonds per nm², besides 3.8 Mn–Mn (2.95 Å) contacts, for the two new faces together.", "The slab's atoms weren't shaken in DFT, so any distortion that orders the orbitals at the face may have been missed. In our tests with a U on six faces whose ions have a choice of orbitals, shaking lowered two surface energies, by 12 and 23%.", "The slab is bare and stoichiometric. A learned potential (PET-OMat) chose its cut and starting positions, from which r²SCAN relaxed it, with its middle held. A reconstruction may have been missed.", "The remaining notes are on the crystal's structure and ground state.", "r²SCAN can choose the wrong magnetic order, or give one to a crystal that really has none."], "caution": "Some of these results are doubtful; see the notes after them.", "structure": {"origin_choice": 2, "cell": {"a": 4.166, "c": 9.523}, "sites": [["Ba", "2c", 0.25, 0.25, 0.3329], ["Mn", "2a", 0.75, 0.25, 0], ["P", "2c", 0.25, 0.25, 0.8593], ["F", "2b", 0.75, 0.25, 0.5]], "relaxed_in": "r²SCAN", "starting_structure": "a measured one from the Crystallography Open Database", "slab": {"atoms": 48, "thickness_A": 18.8, "surface_cell": {"a": 4.17, "b": 12.65, "gamma": 90.0}}}, "values": {"surface_energy_J_per_m2": 0.64, "ionisation_energy_eV": 3.2, "electron_affinity_eV": 1.97, "ionisation_energy_hse06_eV": 3.63, "electron_affinity_hse06_eV": 1.71, "gap_at_face_eV": 1.23, "tensile_surface_stress_averaged_over_directions_N_per_m": 0.7, "outer_atoms_move_out_from_slab_middle_A": {"Mn": -0.28, "F": 0.05}, "moment_within_spheres_of_topmost_atoms_μB": {"Mn": 3.95}, "their_moment_within_spheres_in_the_crystal_μB": {"Mn": 3.85}}, "ground_state": {"method": "r²SCAN", "program": "dft", "energy_above_hull_meV_per_atom": 0, "magnetic_order": "antiferromagnetic"}, "notes_on_the_results": {"notes": ["Those differ slightly, which adds to the error of any difference between the runs, and can by itself fail a check.", "The remaining notes are on the crystal's structure and ground state.", "Without a U, the gap in r²SCAN of a compound with moments on an open d shell can be several times too narrow."]}, "run_times": {"this_property": ["The learned potential PET-OMat, first guess at the structure, which DFT may not use (8 atoms): 11 s on 4 vCPUs (Intel Xeon).", "The learned potential PET-OMat, screening and relaxations of candidate slabs, 3 runs (at most 96 atoms): from 29 s (1 face) to 2.3 min (12 faces) on 16 vCPUs, summing to 3.5 min.", "r²SCAN relaxation in a fixed cell, 4 runs (8 k-points, spin-polarised, cell with vacuum): from 25 s (24 atoms, 6 steps) to 2.5 min (32 atoms, 6 steps) on 16 vCPUs, summing to 5.2 min.", "r²SCAN single point, 5 runs (spin-polarised): from 14 s (24 atoms, 10 k-points, cell with vacuum) to 2.5 min (48 atoms, 10 k-points, cell with vacuum) on 16 vCPUs, summing to 4.5 min.", "r²SCAN single point, 5 runs (spin-polarised): from 23 s (8 atoms, 80 k-points) to 85 s (24 atoms, 6 k-points, cell with vacuum) on 4 vCPUs (Intel Xeon), summing to 3.4 min.", "r²SCAN single point with band energies, 2 runs (10 k-points, bands at 21 k-points, spin-polarised, cell with vacuum): 64 s (40 atoms) and 87 s (48 atoms) on 16 vCPUs (AMD EPYC).", "r²SCAN single point with band energies (8 atoms, 75 k-points, bands at 1 k-point, spin-polarised): 12 s on 4 vCPUs (Intel Xeon).", "HSE06 single point with band energies (8 atoms, 75 k-points, bands at 2 k-points, spin-polarised): 47 s on 16 vCPUs (Intel Xeon).", "HSE06 single point, 2 runs (spin-polarised, cell with vacuum): 57 s (24 atoms, 6 k-points) and 72 s (32 atoms, 3 k-points) on 16 vCPUs (AMD EPYC).", "r²SCAN single point, 4 runs (spin-polarised, cell with vacuum): from 4.8 min (32 atoms, 100 k-points) to 36 min (48 atoms, 100 k-points) on 16 vCPUs, summing to 67 min.", "r²SCAN relaxation in a fixed cell, 3 runs (spin-polarised, cell with vacuum): from 6.4 min (32 atoms, 49 k-points, 2 steps) to 28 min (48 atoms, 49 k-points, 5 steps) on 16 vCPUs, summing to 41 min.", "r²SCAN single point with band energies (48 atoms, 100 k-points, bands at 24 k-points, spin-polarised, cell with vacuum): 44 min on 16 vCPUs (AMD EPYC).", "Together these used 46 vCPU-hours.", "These runs were for 3 cuts of its faces together."]}}